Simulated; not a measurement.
{"formula": "KNiRhBr6", "space_group": "P312", "property": "magnetic ground state among collinear orders", "method": {"name": "r²SCAN+U+rVV10 (U = 2.4 eV on Ni)", "program": "dft", "known_error": "On oxides and halides with a U in our tests, it told rightly whether a magnet has a net moment or is an antiferromagnet in 158 of 184, missed measured ordered moments by 0.3 μB on average, and gave an order to 10 of 11 that really have none. Its competing phases and elements may have used any of our builds. Put on one zero, their energies agreed within 0.13 meV per atom in nine of ten, but about one magnetic run in fifty ended in another state."}, "notes": ["The moments are spins alone, and a site's is that within a sphere whose radius is about 0.4 of its atom's shortest bond.", "In our tests on five chlorides and bromides, the gap in r²SCAN with a U was up to 1.5 eV too narrow."], "caution": "Some of these results are doubtful; see the notes after them.", "structure": {"cell": {"a": 6.491, "c": 7.224}, "sites": [["K", "1a", 0, 0, 0], ["Ni", "1d", "1/3", "2/3", 0.5], ["Rh", "1f", "2/3", "1/3", 0.5], ["Br", "6l", 0.3661, 0.0068, 0.3027]], "relaxed_in": "r²SCAN+U+rVV10 (U = 2.4 eV on Ni)", "starting_structure": "a calculated one from the Alexandria database"}, "values": {"magnetic_order": "ferromagnetic", "kind_of_order_is_decided_in_this_method": false, "net_moment_μB_per_formula_unit": 2.0, "magnetisation_T": 0.088, "site_moments_μB": {"Ni": 1.64, "Br": 0.04}, "list_of_orders": [{"order": "spins opposed in none of the Ni–Ni pairs at 6.49 Å and all at 7.22 Å", "energy_meV_per_magnetic_atom": -0.3}, {"order": "spins opposed in 2/3 of the Ni–Ni pairs at 6.49 Å and none at 7.22 Å", "energy_meV_per_magnetic_atom": -0.1}, {"order": "parallel spins", "energy_meV_per_magnetic_atom": 0}, {"order": "spins opposed in 2/3 of the Ni–Ni pairs at 6.49 Å and all at 7.22 Å", "energy_meV_per_magnetic_atom": 0.1}]}, "ground_state": {"method": "r²SCAN+U+rVV10", "program": "dft", "energy_above_hull_meV_per_atom": 39}, "notes_on_the_results": {"notes": ["By their coarse meshes of k-points, the list's energies can be several meV off.", "The lowest orders that were compared lie within 1 meV per magnetic atom of each other, so in this method the crystal would order only below about 10 K, if at all, unless other pairs of spins couple more strongly.", "The magnetic order is undecided, since the lowest states are too close to rank with confidence. One of them has opposed spins and no net moment, and the values are for another.", "No state is clearly lower than this one, of those found from five collinear starts. The list's distances and energies, per Ni, are from rougher runs with fewer k-points, on the structure relaxed from parallel spins. With the full k-points, and relaxed only where that promised a gain, the best other state lies 0.2 meV per Ni lower. That is so slight that parallel spins are shown by convention. The list leaves out the state without moments, which lies at +2110."]}}